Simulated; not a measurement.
{"formula": "Mg3Al2Si3O12", "space_group": "Ia-3d", "property": "the optical frequencies, with the atoms that move in each", "method": {"name": "lattice dynamics at Γ, starting from the crystal as relaxed in r²SCAN+D4", "program": "our DFT code", "run_in": "r²SCAN+D4", "as_run": ["Our DFT code calculated the vibrations at Γ from displacements in r²SCAN+D4, for the relaxed crystal."], "in_general": "The harmonic frequencies at the zone centre of the primitive cell are calculated in the ground state's own method and magnetic order, for a metal or an insulator. They leave out the longitudinal shift, anharmonicity and the rest of the zone, so they can't show that a crystal is stable. Against 15 or more crystals' measurements, r²SCAN's and HSE06's highest frequency was typically 2 or 3% off, more if soft. Our DFT code gives the force constants, or VASP the forces on displaced atoms, from which our own scripts take them. The scripts impose the crystal's symmetry and the acoustic sum rule, and find the modes."}, "notes": ["Our DFT code calculated the vibrations at Γ from displacements in r²SCAN+D4, for the relaxed crystal."], "structure": {"cell": {"a": 11.42}, "sites": [["Mg", "24c", 0.125, 0, 0.25], ["Al", "16a", 0, 0, 0], ["Si", "24d", 0.375, 0, 0.25], ["O", "96h", 0.0329, 0.551, 0.3467]], "relaxed_in": "r²SCAN+D4", "starting_structure": "a measured one from the Crystallography Open Database"}, "values": {"lowest_optical_vibration_at_Γ_in_cm⁻¹": 127, "highest_vibration_at_Γ_without_the_longitudinal_shift_in_cm⁻¹": 1075}, "notes_on_the_results": {"notes": ["Optical vibrations at Γ in cm⁻¹, each with the element that has the largest share of its kinetic energy: 127 (×3, 79% Mg), 133 (×3, 68% Mg), 138 (×3, 93% Mg), 140 (74% O), 141 (×3, 56% O), 168 (×3, 92% Mg), 174 (×3, 61% Mg), 181 (×3, 77% O), 194 (×3, 80% Mg), 204 (×3, 55% O), 211 (×2, 58% O), 211 (×3, 43% Mg), 212 (×2, 42% Mg), 212 (×3, 63% O), 221 (×3, 59% O), 226 (×3, 46% O), 239 (56% Mg), 262 (×3, 45% O), 269 (×3, 82% O), 271 (×3, 83% Mg), 283 (×3, 84% O), 292 (×3, 40% O), 293 (×3, 64% O), 303 (×2, 72% Mg), 314 (×2, 99% O), 314 (68% O), 315 (84% Mg), 316 (55% O), 324 (×3, 64% O), 329 (×3, 87% Mg), 339 (×3, 43% Mg), 340 (×3, 55% O), 345 (×2, 59% O), 347 (×3, 72% O), 348 (×3, 65% O), 349 (×3, 81% O), 352 (×2, 67% O), 356 (×3, 72% O), 368 (100% O), 378 (×2, 77% O), 378 (53% O), 381 (×2, 82% O), 384 (×3, 87% O), 385 (×3, 60% O), 389 (×3, 78% O), 396 (87% O), 408 (×3, 65% O), 424 (×3, 43% Al), 434 (×2, 50% O), 447 (80% O), 457 (×3, 60% O), 459 (×3, 59% Al), 469 (67% O), 479 (×3, 87% O), 480 (×3, 91% O), 495 (×3, 89% O), 507 (×3, 76% O), 507 (×3, 76% O), 510 (×2, 55% O), 514 (×3, 73% O), 521 (70% Al), 525 (×2, 98% O), 537 (×3, 50% Al), 544 (×3, 43% O), 559 (×2, 77% O), 565 (100% O), 579 (×3, 86% O), 585 (63% O), 587 (×3, 45% O), 602 (×3, 91% O), 632 (×2, 74% O), 641 (×3, 67% O), 649 (×3, 80% O), 652 (×3, 63% O), 662 (×2, 60% O), 673 (×3, 60% O), 718 (67% O), 866 (×3, 63% O), 873 (×2, 100% O), 881 (×3, 58% O), 883 (×3, 60% O), 884 (×3, 79% O), 893 (×3, 94% O), 914 (×3, 62% O), 914 (×3, 59% O), 917 (98% O), 917 (×2, 91% O), 923 (×3, 65% O), 932 (100% O), 950 (×2, 56% O), 952 (×2, 54% O), 964 (×3, 70% O), 983 (×3, 68% O), 984 (×3, 60% O), 1040 (65% O), 1055 (58% O), 1075 (×3, 62% O). In a polar crystal these are the transverse frequencies.", "Each element's frequency in cm⁻¹, if one of its atoms moved in every primitive cell, all in step, with the other atoms held, as a root mean square over sites and directions: Mg 267, Al 468, Si 673 and O 587. The root mean square of all the frequencies at Γ, with the three acoustic ones as zero, is 554 cm⁻¹."]}, "run_times": {"this_calculation": ["Our DFT code, r²SCAN+D4 finite-difference Γ-point phonons with their ground state (80 atoms, 3×3×3 k-mesh): 3.9 min on 16 vCPUs (AMD EPYC)."]}}